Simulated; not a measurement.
{"formula": "TaRuAs", "space_group": "Pnma", "property": "Mössbauer parameters", "of": {"nucleus": "99Ru"}, "method": {"name": "r²SCAN", "program": "dft", "known_error": "In our tests its isomer shifts missed 11 measured ones by 0.06 mm/s on average, of a range of 1.9."}, "notes": ["The parameters are for atoms at rest. Velocities are for the γ ray of 89.4 keV. The coupling is eQVzz, for the excited level's tabulated quadrupole moment Q of +231 mb (Stone, IAEA, INDC(NDS)-0833, 2021).", "The isomer shift is against Ru metal, from the density at the nucleus by a straight line that is fitted to the measured shifts of 11 sites. Four of those are complex ions, which we calculated in salts of our own choice. We haven't compared this nucleus's calculated couplings with measured ones.", "Spin–orbit coupling is left out, which can move the gradients at and beside Ta. In our tests it moved some heavy elements' by next to nothing, and Bi's in Bi₂Se₃ by over half.", "Where the asymmetry is near 1, the signs and Vzz's axis say little."], "values": {"sites": {"Ru": {"isomer_shift_mm_per_s": -0.51, "quadrupole_coupling_mm_per_s": 0.05, "Vzz_1e21_V_per_m2": 0.67, "asymmetry": 0.96, "Vzz_axis": "towards a neighbouring As"}}}, "structure": {"cell": {"a": 6.411, "b": 3.867, "c": 7.341}, "sites": [["Ta", "4c", 0.0247, 0.25, 0.1765], ["Ru", "4c", 0.1443, 0.25, 0.5631], ["As", "4c", 0.2629, 0.25, 0.8768]], "relaxed_in": "r²SCAN", "starting_structure": "a calculated one, made by putting other elements into a structure from the Materials Project or the Crystallography Open Database and relaxing it with the learned potential PET-OMat"}, "ground_state": {"method": "r²SCAN", "program": "dft", "energy_above_hull_meV_per_atom": 84, "magnetic_order": "none"}, "notes_on_the_results": {"notes": ["By Löwdin's projections, Ru's d orbitals hold 7.54 electrons, and dxy + dx²−y² − (dxz + dyz)/2 − dz² is +0.05, with z along the axis of Vzz. These counts move charge from anions to cations, so they compare only between sites with like neighbours, and to about 0.03 electron. A positive imbalance makes Vzz more positive, but uneven p orbitals, which aren't counted, often outweigh it.", "The remaining notes are on the crystal's structure and ground state.", "The crystal lies 84 meV per atom above another structure of this formula, one built by analogy with a form of TaRuSb, in space group F-43m."]}, "run_times": {"this_property": ["r²SCAN single point with electric field gradients (12 atoms, 1,008 k-points): 15 s on 16 vCPUs (AMD EPYC).", "r²SCAN single point with electric field gradients (12 atoms, 480 k-points): 44 s on 4 vCPUs (Intel Xeon).", "r²SCAN single point (12 atoms, 480 k-points): 62 s on 4 vCPUs (Intel Xeon).", "Together these used 11 vCPU-minutes."]}}